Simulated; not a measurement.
{"material": "amorphous As₁₆P₅Se₇₉", "nominal_atomic_percent": {"As": 16.0, "P": 5.0, "Se": 79.0}, "how_its_cells_were_made": "A learned potential (a NEP) cooled 6 melts of about 100 atoms (starting temperature 1200 K) at 0.7 K/ps, under 0.3 GPa, and another, PET-MAD, annealed them. VASP, in r²SCAN+rVV10 without spin, then relaxed each glass's atoms and volume at 0 K. The melts were cooled under a load, which was chosen to bring six trial glasses near their measured densities. So fast a quench leaves more disorder than a real glass has, and the composition may really crystallise or unmix.", "cell": "Number 4 of 6. One cell's values scatter about the glass's.", "atoms_in_the_cell": {"As": 15, "P": 5, "Se": 77}, "structure": {"method": "A learned potential's quench, last relaxed in r²SCAN+rVV10 by our DFT code.", "cubic_cell_side_angstrom": 14.293, "positions_angstrom": {"As": [[6.37, 0.77, 5.72], [1.72, 4.63, 8.08], [7.47, 9.37, 1.24], [11.25, 14.24, 9.94], [0.08, 2.22, 9.49], [10.78, 10.34, 14.03], [0.1, 6.23, 3.26], [14.03, 11.42, 8.16], [3.2, 5.46, 1.83], [11.05, 11.53, 4.37], [12.33, 0.07, 2.39], [11.66, 11.17, 10.49], [5.26, 3.72, 7.07], [10.66, 4.49, 5.96], [7.66, 3.24, 11.24]], "P": [[1.16, 1.78, 2.94], [1.2, 9.52, 5.96], [3.39, 13.38, 3.32], [13.81, 9.92, 12.52], [2.79, 9.6, 0.08]], "Se": [[10.3, 11.35, 8.41], [6.99, 7.4, 5.86], [12.3, 5.03, 7.63], [4.25, 5.87, 13.95], [3.02, 7.62, 3.04], [8.55, 2.66, 9.09], [7.52, 10.56, 4.44], [5.16, 3.7, 13.97], [14.22, 4.07, 6.52], [9.87, 13.99, 13.62], [11.97, 2.18, 9.75], [7.6, 13.53, 13.85], [9.54, 8.39, 0.49], [2.88, 6.51, 7.04], [1.25, 5.25, 11.69], [1.68, 9.35, 12.31], [6.31, 9.06, 13.43], [1.61, 9.8, 8.2], [8.88, 0.45, 9.86], [4.45, 0.6, 9.74], [8.94, 11.89, 3.16], [7.52, 7.97, 10.28], [2.09, 3.21, 4.2], [12.74, 8.85, 14.19], [13.71, 3.89, 12.32], [12.13, 5.46, 13.0], [0.6, 0.76, 7.64], [6.36, 5.36, 8.46], [13.41, 12.03, 12.7], [10.3, 1.97, 13.19], [11.79, 8.43, 6.1], [6.97, 12.61, 11.72], [12.06, 6.16, 2.63], [8.57, 14.18, 6.2], [11.19, 9.16, 3.94], [5.67, 4.44, 10.52], [11.6, 13.2, 7.71], [11.23, 2.16, 6.2], [14.01, 7.69, 6.02], [9.41, 7.79, 8.76], [10.83, 5.76, 11.05], [10.22, 2.85, 1.1], [13.09, 9.08, 10.58], [9.86, 10.26, 11.78], [14.08, 0.44, 4.08], [12.4, 11.96, 2.41], [0.66, 6.16, 9.62], [4.5, 10.9, 6.77], [8.64, 5.45, 11.7], [6.66, 7.24, 2.13], [3.12, 13.76, 5.36], [8.03, 6.54, 3.91], [5.01, 9.0, 8.09], [6.44, 9.94, 9.76], [11.87, 4.16, 3.88], [3.17, 2.14, 10.99], [8.67, 4.58, 1.06], [0.87, 8.42, 2.53], [9.93, 0.99, 4.65], [4.74, 13.09, 11.25], [1.45, 13.06, 8.56], [8.61, 8.86, 6.86], [1.1, 1.08, 11.37], [14.12, 11.33, 5.73], [4.66, 10.71, 13.67], [0.94, 5.36, 1.09], [6.56, 11.85, 6.28], [4.2, 5.29, 5.53], [2.23, 11.47, 2.99], [13.71, 0.24, 0.45], [6.3, 0.77, 3.3], [2.78, 0.62, 1.78], [6.56, 3.62, 1.56], [0.05, 2.49, 1.03], [5.51, 12.97, 2.62], [1.69, 11.51, 0.69], [6.96, 3.12, 5.48]]}}, "density": {"method": "The volume that VASP's r²SCAN+rVV10 gave after the learned potential's quench.", "known_error": "It was about 4% under the measured density in 32 chalcogenide glasses and films.", "g_per_cm3": 4.19}, "thermal_conductivity": {"method": "Calculated by the harmonic theory of Allen and Feldman, in r²SCAN+rVV10 without spin, by our plane-wave PAW DFT code. That relaxed the cell's atoms again at its volume, to 0.003 eV/Å, and found its force constants by perturbation theory, at 300 eV and Γ. They were interpolated to 4×4×4 wavevectors, with the long-ranged forces of the Born charges. A mode's diffusivity sums its couplings to the others by the heat flux, and we gave that sum's delta function a Gaussian's standard deviation of 0.38 meV, which is four spacings of the lower half of the modes. The modes have Bose–Einstein statistics, and the structure is frozen at every temperature. Anharmonicity, the long free paths of sound waves, any electrons' heat and a film's interfaces are left out.", "known_error": "It usually reads low, and it failed its check on changes. For about 35 chalcogenide glasses and films at room temperature, it gave a median of about 0.75 of the measured value, and 0.6 to 1.15 for eight in ten. Most bulk selenides read about 0.7, as did Ge₂Sb₂Te₅, the best-measured film, while one laboratory's films and two Te-rich glasses mostly read high. It followed the changes among bulk Ge–Ga–Se glasses, but among like tellurides it did worse than assuming none. Other temperatures are unchecked, and many such glasses soften or crystallise below 600 K.", "at_300_k_w_per_m_k": 0.135, "along_x_y_and_z_at_300_k_w_per_m_k": [0.161, 0.129, 0.114], "by_temperature_w_per_m_k": {"100 K": 0.124, "150 K": 0.13, "200 K": 0.133, "250 K": 0.134, "300 K": 0.135, "400 K": 0.135, "500 K": 0.136, "600 K": 0.136}}, "dielectric_response": {"method": "Perturbation theory in r²SCAN+rVV10 by our DFT code, on one shifted k-point, with the ions' part from the harmonic modes at Γ. One soft mode can dominate that part in a cell.", "known_error": "These weren't checked against measurements, and defect levels in a quenched cell's gap can inflate them. In 99 chalcogenide cells the electronic constant was a median 6% above that of a method in VASP, and the static one 9%.", "electronic_dielectric_constant": 7.53, "static_dielectric_constant": 9.72, "mean_born_charges_e": {"As": 1.7, "P": 1.92, "Se": -0.45}}, "run_times": ["r²SCAN+rVV10 relaxation, perturbation theory with a field and Allen–Feldman sums in our DFT code (97 atoms): 934 s on 16 vCPUs (AMD EPYC)."]}